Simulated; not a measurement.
{"material": "CuAl on β-Ga₂O₃(100)", "family": "contacts to zinc oxide and gallium oxide", "design": {"semiconductor": "beta-Ga2O3", "face": "(100)", "contact": "CuAl"}, "name": "CuAl on β-Ga₂O₃(100)", "semiconductor": "beta-Ga2O3", "semiconductor_face": "(100)", "contact": "CuAl", "contact_structure": "relaxed from COD 9017528", "contact_space_group": "C2/m", "spin": "none, so any magnetic order is left out", "terminating_element": null, "segregated_element": null, "method": "Periodic cells of alternating semiconductor and contact, each with two interfaces and its own orientation of the contact, which takes the strain. The learned potential PET-MAD chose each cell's endings and arrangement. The DFT code then relaxed all but the semiconductor's middle in r²SCAN (PAW, 480 eV). A barrier joins r²SCAN's Fermi level to the bulk's HSE06 band edges through the electrostatic potential in that middle. It and the interface energy are means of the cell's two interfaces. The interface energy is against the bulk semiconductor and the strained contact, whose strain energy is the learned potential's, at the chemical potentials given, which are in the middle of any range that is left free, and against the pure element for any added atoms. That with no reservoir has each cell at the potentials that favour it least, of those that the two crystals allow. A relaxation has settled once its forces are under 0.12 eV/Å and the next step promises under 0.03 eV, or once they are under 0.35 eV/Å and two steps have gained under 0.03 eV.", "check_against_measurements": {"summary": "This method failed its comparison with measurements on such contacts. Against published electron barriers of 28 contacts on ZnO and β-Ga₂O₃, it was 0.57 eV off (root mean square), and 0.28 eV too low on average. The difference between two contacts was 0.75 eV off, which is worse than the 0.25 eV of predicting none, as it makes barriers vary with the metal far more than measured ones do. Compounds and interface energies are unchecked. That comparison came before the search was made to favour stoichiometric faces, and a rerun of most of its cases was still worse than predicting none. The calculated gaps of ZnO and β-Ga₂O₃ are only 2.50 and 4.19 eV, against a measured 3.35 (as quoted in Allen's thesis, University of Canterbury, 2008) and 4.88 (as quoted by Mock et al., Physical Review B 96, 245205, 2017), so hole barriers are probably too low. So these values are this method's, and aren't known to be a real contact's.", "properties": {}}, "notes": ["every interface is clean and at 0 K; the search lets the outer 3 to 4 Å of each crystal mix, which for a reactive metal can take up most or all of the contact, as that may be only 11 Å thick", "the search is short and can miss the lowest arrangement, and the barriers have no image lowering or band bending", "the k-mesh is shifted to leave out the zone's centre, so states at a band's very edge aren't sampled; a negative barrier means that the Fermi level lies in the band, and its size is rough", "in choosing the cells, any more or less O than a stoichiometric face has was priced at whichever end of the semiconductor's range of chemical potentials favours it least"], "caution": "Some of these results are doubtful; see the notes after them.", "electron_barrier_eV": -0.01, "hole_barrier_eV": 4.2, "hse06_band_gap_eV": 4.19, "interface_energy_J_per_m2": -2.13, "interface_energy_with_no_reservoir_J_per_m2": -0.75, "values_are": "means over the cells", "cells_without_a_result": 0, "barrier_standard_error_eV": 0.14, "barrier_standard_error_is": "from the 0.27 eV by which such a contact's cells usually scatter", "chemical_potentials_against_the_elements_eV": {"Ga": -2.61, "O": -1.74, "Cu": -0.24, "Al": -0.24}, "cells": [{"contact_face": "(001)", "contact_strains_percent": [6.8, 1.7], "area_angstrom2": 52.9, "formula": "Al29Cu24Ga52O85", "electron_barrier_eV": -0.01, "hole_barrier_eV": 4.19, "interface_energy_J_per_m2": -2.96, "rough_electron_barriers_at_the_semiconductors_upper_and_lower_faces_from_the_field_in_its_middle_eV": [-0.11, 0.1], "k_mesh": [4, 4, 1], "largest_force_eV_per_angstrom": 0.028, "relaxation_settled": true, "thickest_mixed_layer_angstrom": 3.0, "contact_atoms": 53, "contact_atoms_over_3.6_angstrom_from_the_semiconductors": 21, "structure_from_the_learned_potential": {"lattice_angstrom": [[3.038, 5.808, 0.0], [-6.077, 5.808, 0.0], [-2.095, 2.246, 42.193]], "species": ["Cu", "Cu", "Al", "Al", "Al", "Cu", "Cu", "Cu", "Ga", "Ga", "Al", "Ga", "Al", "O", "O", "Al", "O", "Al", "Al", "O", "O", "Al", "O", "O", "O", "O", "O", "Ga", "O", "Ga", "O", "Ga", "Ga", "Ga", "Ga", "O", "O", "O", "O", "O", "O", "Ga", "Ga", "Ga", "Ga", "Ga", "Ga", "O", "O", "O", "O", "O", "O", "O", "O", "O", "O", "O", "O", "Ga", "Ga", "Ga", "Ga", "Ga", "Ga", "O", "O", "O", "O", "O", "O", "Ga", "Ga", "Ga", "Ga", "Ga", "Ga", "O", "O", "O", "O", "O", "O", "O", "O", "O", "O", "O", "O", "Ga", "Ga", "Ga", "Ga", "Ga", "Ga", "O", "O", "O", "O", "O", "O", "Ga", "Ga", "Ga", "Ga", "Ga", "Ga", "O", "O", "O", "O", "O", "O", "O", "O", "O", "O", "O", "O", "Ga", "Ga", "Ga", "Ga", "Ga", "Ga", "O", "O", "O", "O", "O", "O", "Ga", "Ga", "Ga", "Ga", "Ga", "Ga", "O", "O", "O", "O", "O", "O", "O", "O", "Al", "O", "O", "Al", "Al", "O", "Al", "Al", "Ga", "O", "O", "Cu", "Cu", "Al", "Cu", "Al", "Al", "Cu", "Cu", "Cu", "Cu", "Al", "Al", "Cu", "Cu", "Cu", "Cu", "Al", "Al", "Al", "Al", "Cu", "Cu", "Al", "Al", "Al", "Al", "Cu", "Cu", "Cu", "Cu", "Al", "Al", "Cu", "Cu"], "cartesian_positions_angstrom": [[-1.374, 9.68, -18.062], [1.538, 6.771, -17.872], [-1.92, 3.459, -17.604], [-5.093, 6.204, -17.612], [-1.183, 7.199, -17.071], [1.532, 4.309, -16.986], [-2.851, 5.483, -16.387], [-0.039, 2.366, -16.242], [-3.625, 7.945, -16.065], [-1.47, 9.544, -15.634], [-0.451, 5.01, -15.54], [0.707, 7.764, -15.313], [2.449, 5.857, -15.228], [-0.508, 5.008, -13.674], [2.603, 5.202, -13.548], [-1.786, 9.998, -13.039], [-3.603, 5.737, -13.07], [1.112, 4.361, -12.97], [-2.098, 4.715, -12.864], [0.49, 2.673, -12.91], [-3.148, 3.268, -12.836], [-4.192, 7.378, -12.815], [-2.951, 8.607, -12.719], [-1.539, 4.348, -11.152], [1.292, 4.373, -11.159], [-1.746, 10.119, -11.097], [-1.467, 1.604, -11.024], [0.031, 8.517, -10.986], [-4.47, 7.344, -10.96], [-0.0, 2.822, -10.912], [-1.454, 7.327, -10.926], [-2.887, 8.588, -10.757], [1.514, 5.844, -10.033], [-4.568, 5.746, -9.96], [-1.491, 5.775, -9.933], [-3.038, 2.945, -9.031], [-0.026, 0.034, -9.0], [0.011, 2.919, -8.996], [-3.042, 5.823, -8.99], [0.036, 5.83, -8.97], [-3.044, 8.733, -8.913], [-1.526, 2.909, -7.924], [-1.482, 8.722, -7.876], [1.497, 2.921, -7.855], [-3.046, 11.544, -7.027], [0.007, 5.731, -7.018], [-3.035, 5.73, -7.023], [-1.516, 4.517, -7.049], [-4.555, 4.528, -7.031], [1.52, 4.519, -6.988], [1.52, 7.154, -6.928], [-1.509, 7.14, -6.927], [-4.565, 7.137, -6.922], [-3.034, 5.957, -5.08], [0.0, 0.152, -5.076], [-0.002, 5.96, -5.074], [-3.038, 8.578, -4.931], [0.0, 2.77, -4.931], [0.0, 8.578, -4.931], [-1.519, 7.369, -4.864], [-4.557, 7.369, -4.864], [-1.519, 1.561, -4.864], [-3.038, 4.38, -4.054], [-3.038, 10.188, -4.054], [0.0, 4.38, -4.054], [-1.519, 4.423, -3.02], [-4.557, 4.423, -3.02], [1.519, 4.423, -3.02], [-1.519, 7.234, -2.931], [-4.557, 7.234, -2.931], [1.519, 7.234, -2.931], [0.0, 7.276, -1.897], [-3.038, 7.276, -1.897], [0.0, 1.469, -1.897], [-1.519, 4.288, -1.087], [-1.519, 10.096, -1.087], [1.519, 4.288, -1.087], [0.0, 3.079, -1.02], [-3.038, 3.079, -1.02], [-3.038, 8.886, -1.02], [0.0, 5.69, -0.913], [-3.038, 5.69, -0.913], [-3.038, 11.498, -0.913], [-1.519, 4.504, 0.913], [-4.557, 4.504, 0.913], [1.519, 4.504, 0.913], [-1.519, 7.116, 1.02], [-4.557, 7.116, 1.02], [1.519, 7.116, 1.02], [0.0, 5.907, 1.087], [-3.038, 5.907, 1.087], [0.0, 0.099, 1.087], [-1.519, 2.918, 1.897], [-1.519, 8.726, 1.897], [1.519, 2.918, 1.897], [0.0, 2.961, 2.931], [-3.038, 2.961, 2.931], [-3.038, 8.769, 2.931], [0.0, 5.772, 3.02], [-3.038, 5.772, 3.02], [-3.038, 11.58, 3.02], [1.519, 5.814, 4.054], [-1.519, 5.814, 4.054], [-4.557, 5.814, 4.054], [0.0, 2.826, 4.864], [0.0, 8.634, 4.864], [-3.038, 8.634, 4.864], [-4.557, 7.424, 4.931], [-1.519, 1.616, 4.931], [-1.519, 7.424, 4.931], [1.526, 4.235, 5.078], [-1.524, 4.239, 5.082], [-1.521, 10.043, 5.082], [-3.036, 3.049, 6.909], [0.005, 3.049, 6.903], [-3.047, 8.844, 6.94], [-0.003, 5.658, 7.009], [-3.046, 5.667, 7.049], [-3.031, 11.444, 7.036], [-4.55, 4.438, 7.038], [1.512, 4.444, 7.036], [-1.524, 4.46, 7.039], [-0.014, 7.271, 7.85], [0.026, 1.461, 7.832], [-3.054, 7.272, 7.916], [1.54, 7.272, 8.885], [-1.51, 7.281, 8.961], [-4.594, 7.3, 8.994], [-1.488, 10.135, 9.007], [-1.509, 4.343, 9.008], [1.483, 4.331, 9.018], [-3.032, 10.13, 9.958], [-3.016, 4.389, 10.035], [-0.024, 4.346, 10.048], [1.51, 7.197, 10.734], [-1.514, 7.468, 10.862], [-4.552, 7.377, 10.916], [-3.067, 8.603, 10.992], [-3.045, 5.973, 11.059], [0.09, 8.604, 10.998], [3.051, 5.835, 11.044], [-0.093, 2.838, 11.193], [0.028, 5.936, 11.032], [-4.6, 6.946, 12.852], [1.608, 7.026, 12.684], [-3.066, 5.704, 12.928], [-1.478, 4.768, 12.796], [-1.393, 7.292, 12.862], [-6.026, 5.685, 12.944], [-0.059, 5.977, 12.946], [-4.496, 4.509, 13.139], [-1.171, 3.016, 12.931], [-1.151, 8.76, 13.935], [1.637, 1.98, 14.624], [-2.463, 2.943, 14.279], [0.012, 2.944, 14.312], [1.289, 4.712, 14.646], [-2.288, 6.992, 15.294], [-1.26, 2.788, 15.613], [-4.175, 5.61, 15.876], [-0.131, 6.238, 16.186], [-3.126, 9.395, 16.253], [2.394, 6.012, 16.407], [-0.804, 8.73, 16.617], [-2.46, 7.122, 17.638], [0.509, 4.125, 17.304], [-2.204, 4.641, 17.431], [0.971, 1.601, 17.531], [1.288, 7.846, 17.866], [-1.805, 10.683, 18.04], [-0.579, 5.962, 18.845], [2.413, 3.109, 18.836], [-0.976, 8.524, 19.166], [2.001, 5.622, 19.032], [-3.368, 6.234, 19.642], [-0.283, 3.426, 19.54], [-2.16, 10.345, 20.427], [0.921, 7.467, 20.383], [-0.938, 5.677, 21.233], [2.059, 2.795, 21.201], [-0.202, 9.312, 21.746], [2.808, 6.412, 21.657], [-3.697, 6.015, 22.023], [-0.643, 3.118, 21.956], [-2.536, 9.966, 22.823], [0.487, 7.09, 22.88], [-2.098, 7.475, 23.232], [0.848, 4.624, 23.258], [-1.738, 4.945, 23.462], [1.3, 2.102, 23.376]]}, "structure_relaxed_in_r2scan": {"lattice_angstrom": [[3.038, 5.808, 0.0], [-6.077, 5.808, 0.0], [-2.008, 2.421, 42.184]], "species": ["Cu", "Cu", "Al", "Al", "Al", "Cu", "Cu", "Cu", "Ga", "Ga", "Al", "Ga", "Al", "O", "O", "Al", "O", "Al", "Al", "O", "O", "Al", "O", "O", "O", "O", "O", "Ga", "O", "Ga", "O", "Ga", "Ga", "Ga", "Ga", "O", "O", "O", "O", "O", "O", "Ga", "Ga", "Ga", "Ga", "Ga", "Ga", "O", "O", "O", "O", "O", "O", "O", "O", "O", "O", "O", "O", "Ga", "Ga", "Ga", "Ga", "Ga", "Ga", "O", "O", "O", "O", "O", "O", "Ga", "Ga", "Ga", "Ga", "Ga", "Ga", "O", "O", "O", "O", "O", "O", "O", "O", "O", "O", "O", "O", "Ga", "Ga", "Ga", "Ga", "Ga", "Ga", "O", "O", "O", "O", "O", "O", "Ga", "Ga", "Ga", "Ga", "Ga", "Ga", "O", "O", "O", "O", "O", "O", "O", "O", "O", "O", "O", "O", "Ga", "Ga", "Ga", "Ga", "Ga", "Ga", "O", "O", "O", "O", "O", "O", "Ga", "Ga", "Ga", "Ga", "Ga", "Ga", "O", "O", "O", "O", "O", "O", "O", "O", "Al", "O", "O", "Al", "Al", "O", "Al", "Al", "Ga", "O", "O", "Cu", "Cu", "Al", "Cu", "Al", "Al", "Cu", "Cu", "Cu", "Cu", "Al", "Al", "Cu", "Cu", "Cu", "Cu", "Al", "Al", "Al", "Al", "Cu", "Cu", "Al", "Al", "Al", "Al", "Cu", "Cu", "Cu", "Cu", "Al", "Al", "Cu", "Cu"], "cartesian_positions_angstrom": [[-1.352, 9.614, -18.105], [1.464, 6.634, -17.797], [-1.958, 3.339, -17.62], [-5.154, 6.113, -17.57], [-1.276, 7.139, -16.934], [1.58, 4.173, -16.922], [-2.924, 5.311, -16.352], [-0.118, 2.32, -16.214], [-3.764, 7.691, -15.836], [-1.826, 9.592, -15.691], [-0.467, 4.914, -15.555], [0.648, 7.78, -15.302], [2.474, 5.792, -15.187], [-0.562, 5.016, -13.662], [2.546, 5.23, -13.457], [-1.814, 10.07, -12.972], [-3.644, 5.796, -12.992], [1.031, 4.431, -12.923], [-2.154, 4.768, -12.857], [0.566, 2.701, -12.864], [-3.186, 3.317, -12.833], [-4.07, 7.51, -13.341], [-2.885, 8.624, -12.661], [-1.64, 4.395, -11.131], [1.176, 4.456, -11.123], [-1.752, 10.116, -11.021], [-1.448, 1.658, -10.958], [0.059, 8.596, -10.992], [-4.451, 7.405, -10.777], [0.108, 2.745, -10.928], [-1.377, 7.347, -10.845], [-2.874, 8.502, -10.771], [1.502, 5.884, -10.004], [-4.562, 5.771, -9.946], [-1.481, 5.775, -9.914], [-3.014, 2.958, -8.968], [-0.034, 0.03, -8.957], [0.015, 2.952, -8.95], [-3.029, 5.812, -8.938], [0.032, 5.842, -8.908], [-3.011, 8.75, -8.878], [-1.505, 2.924, -7.901], [-1.466, 8.734, -7.867], [1.519, 2.928, -7.871], [-3.04, 11.539, -7.026], [0.015, 5.723, -7.003], [-3.028, 5.731, -7.016], [-1.508, 4.514, -6.959], [-4.547, 4.527, -6.96], [1.53, 4.51, -6.929], [1.528, 7.158, -6.876], [-1.504, 7.151, -6.873], [-4.559, 7.147, -6.881], [-3.033, 5.968, -5.037], [0.004, 0.16, -5.036], [0.004, 5.969, -5.031], [-3.038, 8.578, -4.931], [0.0, 2.77, -4.931], [0.0, 8.578, -4.931], [-1.519, 7.369, -4.864], [-4.557, 7.369, -4.864], [-1.519, 1.561, -4.864], [-3.038, 4.38, -4.054], [-3.038, 10.188, -4.054], [0.0, 4.38, -4.054], [-1.519, 4.423, -3.02], [-4.557, 4.423, -3.02], [1.519, 4.423, -3.02], [-1.519, 7.234, -2.931], [-4.557, 7.234, -2.931], [1.519, 7.234, -2.931], [0.0, 7.276, -1.897], [-3.038, 7.276, -1.897], [0.0, 1.469, -1.897], [-1.519, 4.288, -1.087], [-1.519, 10.096, -1.087], [1.519, 4.288, -1.087], [0.0, 3.079, -1.02], [-3.038, 3.079, -1.02], [-3.038, 8.886, -1.02], [0.0, 5.69, -0.913], [-3.038, 5.69, -0.913], [-3.038, 11.498, -0.913], [-1.519, 4.504, 0.913], [-4.557, 4.504, 0.913], [1.519, 4.504, 0.913], [-1.519, 7.116, 1.02], [-4.557, 7.116, 1.02], [1.519, 7.116, 1.02], [0.0, 5.907, 1.087], [-3.038, 5.907, 1.087], [0.0, 0.099, 1.087], [-1.519, 2.918, 1.897], [-1.519, 8.726, 1.897], [1.519, 2.918, 1.897], [0.0, 2.961, 2.931], [-3.038, 2.961, 2.931], [-3.038, 8.769, 2.931], [0.0, 5.772, 3.02], [-3.038, 5.772, 3.02], [-3.038, 11.58, 3.02], [1.519, 5.814, 4.054], [-1.519, 5.814, 4.054], [-4.557, 5.814, 4.054], [0.0, 2.826, 4.864], [0.0, 8.634, 4.864], [-3.038, 8.634, 4.864], [-4.557, 7.424, 4.931], [-1.519, 1.616, 4.931], [-1.519, 7.424, 4.931], [1.523, 4.226, 5.036], [-1.524, 4.229, 5.041], [-1.519, 10.032, 5.038], [-3.038, 3.046, 6.869], [0.004, 3.045, 6.86], [-3.044, 8.842, 6.887], [-0.003, 5.666, 6.943], [-3.044, 5.674, 6.973], [-3.031, 11.454, 6.948], [-4.549, 4.444, 7.028], [1.513, 4.452, 7.025], [-1.522, 4.465, 7.033], [-0.018, 7.265, 7.842], [0.03, 1.449, 7.813], [-3.057, 7.264, 7.897], [1.542, 7.255, 8.833], [-1.52, 7.268, 8.911], [-4.589, 7.279, 8.942], [-1.494, 10.155, 8.955], [-1.51, 4.352, 8.961], [1.491, 4.327, 8.956], [-3.035, 10.114, 9.938], [-3.02, 4.394, 10.015], [-0.014, 4.329, 10.018], [1.514, 7.219, 10.71], [-1.514, 7.432, 10.858], [-4.559, 7.352, 10.921], [-3.068, 8.568, 10.908], [-3.046, 5.96, 11.029], [0.066, 8.577, 10.862], [3.043, 5.823, 10.986], [-0.06, 2.798, 11.082], [0.034, 5.925, 10.953], [-4.612, 6.904, 12.818], [1.575, 7.062, 12.615], [-3.076, 5.667, 12.958], [-1.478, 4.724, 12.732], [-1.355, 7.265, 12.792], [-6.028, 5.609, 12.909], [-0.028, 5.931, 12.902], [-4.492, 4.435, 13.054], [-1.202, 2.999, 13.019], [-1.204, 8.702, 13.949], [1.63, 1.951, 14.636], [-2.499, 2.915, 14.303], [-0.027, 2.855, 14.348], [1.365, 4.784, 14.635], [-2.33, 6.93, 15.354], [-1.281, 2.697, 15.651], [-4.266, 5.569, 15.858], [-0.13, 6.296, 16.276], [-3.141, 9.413, 16.269], [2.366, 6.014, 16.535], [-0.824, 8.77, 16.642], [-2.469, 7.195, 17.698], [0.495, 4.162, 17.312], [-2.232, 4.74, 17.341], [1.01, 1.639, 17.522], [1.269, 7.93, 17.933], [-1.807, 10.708, 18.084], [-0.635, 5.962, 18.91], [2.391, 3.176, 18.875], [-0.992, 8.556, 19.216], [1.954, 5.662, 19.059], [-3.304, 6.217, 19.69], [-0.251, 3.47, 19.604], [-2.167, 10.362, 20.482], [0.924, 7.526, 20.434], [-0.884, 5.675, 21.287], [2.072, 2.811, 21.219], [-0.186, 9.349, 21.797], [2.819, 6.451, 21.642], [-3.731, 6.046, 22.049], [-0.594, 3.143, 22.042], [-2.556, 9.974, 22.888], [0.533, 7.148, 22.901], [-2.053, 7.491, 23.27], [0.834, 4.699, 23.427], [-1.75, 4.98, 23.488], [1.418, 2.198, 23.429]]}}, {"contact_face": "(110)", "contact_strains_percent": [3.7, -6.6], "area_angstrom2": 35.3, "formula": "Al20Cu15Ga35O56", "electron_barrier_eV": -0.04, "hole_barrier_eV": 4.22, "interface_energy_J_per_m2": -2.39, "rough_electron_barriers_at_the_semiconductors_upper_and_lower_faces_from_the_field_in_its_middle_eV": [-0.24, 0.17], "k_mesh": [6, 6, 1], "largest_force_eV_per_angstrom": 0.057, "relaxation_settled": true, "thickest_mixed_layer_angstrom": 2.9, "contact_atoms": 35, "contact_atoms_over_3.6_angstrom_from_the_semiconductors": 15, "structure_from_the_learned_potential": {"lattice_angstrom": [[-6.077, 0.0, 0.0], [-3.038, -5.808, 0.0], [0.39, -2.298, 41.687]], "species": ["Al", "Cu", "Cu", "Cu", "Cu", "Al", "Al", "Ga", "O", "O", "Al", "O", "O", "Al", "O", "O", "O", "Ga", "O", "Ga", "Ga", "Ga", "O", "O", "O", "O", "Ga", "Ga", "Ga", "Ga", "O", "O", "O", "O", "O", "O", "O", "O", "Ga", "Ga", "Ga", "Ga", "O", "O", "O", "O", "Ga", "Ga", "Ga", "Ga", "O", "O", "O", "O", "O", "O", "O", "O", "Ga", "Ga", "Ga", "Ga", "O", "O", "O", "O", "Ga", "Ga", "Ga", "Ga", "O", "O", "O", "O", "O", "O", "O", "O", "Ga", "Ga", "Ga", "Ga", "O", "O", "O", "O", "Ga", "Ga", "Ga", "Ga", "O", "O", "O", "O", "Al", "O", "O", "O", "Al", "O", "Al", "Al", "Ga", "Ga", "Al", "Cu", "Cu", "Al", "Cu", "Cu", "Al", "Cu", "Al", "Al", "Al", "Cu", "Al", "Cu", "Cu", "Cu", "Al", "Cu", "Al", "Al", "Al", "Cu"], "cartesian_positions_angstrom": [[-3.035, -3.35, -17.135], [-2.208, -1.131, -16.707], [-5.083, -4.47, -16.433], [-4.793, -1.871, -15.924], [-6.994, -3.137, -15.628], [-6.82, -5.645, -15.15], [-0.598, -0.61, -15.025], [-2.546, -3.798, -14.153], [-3.827, -5.224, -13.706], [-6.534, -5.789, -13.313], [-4.417, -1.586, -12.959], [-5.756, -2.884, -12.851], [-3.08, -2.723, -12.798], [-5.25, -4.615, -12.79], [-4.574, -1.461, -11.092], [-4.646, -4.367, -11.092], [-7.558, -4.181, -11.018], [-2.92, -2.908, -10.883], [-1.513, -1.553, -10.924], [-6.139, -2.793, -10.871], [-7.584, -5.718, -10.015], [-4.558, -5.834, -9.925], [-3.01, -5.74, -8.983], [-3.067, -2.932, -8.977], [-6.099, -5.765, -8.966], [-6.053, -2.908, -8.956], [-1.521, -2.9, -7.903], [-4.558, -2.891, -7.862], [-6.071, -0.073, -7.028], [-3.043, -0.074, -7.023], [-1.519, -1.284, -7.049], [-4.556, -1.289, -6.989], [-7.597, -4.462, -6.906], [-4.555, -4.474, -6.902], [-3.039, -5.659, -5.07], [-6.075, -5.658, -5.069], [-3.038, -3.038, -4.931], [-6.076, -3.038, -4.931], [-7.596, -4.247, -4.864], [-4.557, -4.247, -4.864], [-6.076, -1.428, -4.054], [-3.038, -1.428, -4.054], [-4.557, -1.385, -3.02], [-1.519, -1.385, -3.02], [-7.596, -4.382, -2.931], [-4.557, -4.382, -2.931], [-6.076, -4.339, -1.897], [-3.038, -4.339, -1.897], [-4.557, -1.52, -1.087], [-1.519, -1.52, -1.087], [-3.038, -2.729, -1.02], [-6.076, -2.729, -1.02], [-3.038, -0.118, -0.913], [-6.076, -0.118, -0.913], [-4.557, -1.303, 0.913], [-1.519, -1.303, 0.913], [-7.596, -4.5, 1.02], [-4.557, -4.5, 1.02], [-6.076, -5.709, 1.087], [-3.038, -5.709, 1.087], [-4.557, -2.89, 1.897], [-1.519, -2.89, 1.897], [-3.038, -2.847, 2.931], [-6.076, -2.847, 2.931], [-3.038, -0.036, 3.02], [-6.076, -0.036, 3.02], [-4.557, -5.802, 4.054], [-7.596, -5.802, 4.054], [-3.038, -2.982, 4.864], [-6.076, -2.982, 4.864], [-7.596, -4.192, 4.931], [-4.557, -4.192, 4.931], [-1.52, -1.574, 5.074], [-4.556, -1.573, 5.075], [-3.04, -2.759, 6.914], [-6.074, -2.763, 6.912], [-6.079, -0.153, 7.002], [-3.037, -0.155, 7.028], [-1.518, -1.36, 7.034], [-4.56, -1.357, 7.035], [-3.042, -4.35, 7.85], [-6.07, -4.345, 7.868], [-7.603, -4.348, 8.924], [-4.548, -4.344, 8.942], [-1.507, -1.453, 9.011], [-4.57, -1.45, 9.015], [-3.036, -1.462, 9.99], [-6.079, -1.433, 10.041], [-7.597, -4.241, 10.814], [-4.556, -4.213, 10.848], [-6.083, -3.026, 10.988], [-3.03, -3.023, 11.008], [-6.08, -5.674, 11.002], [-3.038, -5.679, 11.107], [-3.038, -0.035, 12.818], [-7.548, -4.509, 12.87], [-4.622, -4.485, 12.925], [-1.561, -1.176, 13.002], [-6.072, -0.071, 12.993], [-4.5, -1.19, 13.098], [-1.669, -2.861, 13.633], [-4.425, -2.872, 13.841], [-6.256, -2.494, 15.624], [-9.063, -5.671, 15.748], [-2.726, -3.056, 16.038], [-2.128, -0.711, 16.744], [-4.479, -1.633, 17.217], [-4.971, -4.162, 17.289], [-7.296, -4.904, 17.394], [-6.917, -2.514, 18.015], [-0.135, -0.143, 18.459], [-3.043, -3.418, 18.663], [-2.939, -0.732, 19.053], [-5.029, -2.474, 19.578], [-7.195, -4.165, 19.969], [-0.944, -1.44, 20.461], [-3.756, -4.807, 20.91], [-3.133, -2.462, 21.117], [-2.892, 0.041, 21.426], [-5.659, -3.291, 21.838], [-5.01, -0.953, 22.109], [-7.867, -4.307, 22.456], [-1.583, -1.604, 22.87], [-3.727, -3.212, 23.475], [-5.854, -4.986, 23.815], [-5.767, -2.276, 24.254]]}, "structure_relaxed_in_r2scan": {"lattice_angstrom": [[-6.077, 0.0, 0.0], [-3.038, -5.808, 0.0], [0.356, -2.309, 41.68]], "species": ["Al", "Cu", "Cu", "Cu", "Cu", "Al", "Al", "Ga", "O", "O", "Al", "O", "O", "Al", "O", "O", "O", "Ga", "O", "Ga", "Ga", "Ga", "O", "O", "O", "O", "Ga", "Ga", "Ga", "Ga", "O", "O", "O", "O", "O", "O", "O", "O", "Ga", "Ga", "Ga", "Ga", "O", "O", "O", "O", "Ga", "Ga", "Ga", "Ga", "O", "O", "O", "O", "O", "O", "O", "O", "Ga", "Ga", "Ga", "Ga", "O", "O", "O", "O", "Ga", "Ga", "Ga", "Ga", "O", "O", "O", "O", "O", "O", "O", "O", "Ga", "Ga", "Ga", "Ga", "O", "O", "O", "O", "Ga", "Ga", "Ga", "Ga", "O", "O", "O", "O", "Al", "O", "O", "O", "Al", "O", "Al", "Al", "Ga", "Ga", "Al", "Cu", "Cu", "Al", "Cu", "Cu", "Al", "Cu", "Al", "Al", "Al", "Cu", "Al", "Cu", "Cu", "Cu", "Al", "Cu", "Al", "Al", "Al", "Cu"], "cartesian_positions_angstrom": [[-2.959, -3.356, -17.115], [-2.194, -1.124, -16.628], [-5.052, -4.434, -16.413], [-4.688, -1.871, -15.862], [-6.896, -3.092, -15.544], [-6.795, -5.576, -15.097], [-0.537, -0.576, -15.012], [-2.635, -3.707, -14.28], [-3.786, -5.225, -13.655], [-6.519, -5.788, -13.251], [-4.432, -1.575, -12.982], [-5.761, -2.898, -12.795], [-3.105, -2.726, -12.791], [-5.221, -4.618, -12.792], [-4.579, -1.468, -11.067], [-4.646, -4.376, -11.058], [-7.58, -4.174, -10.943], [-2.941, -2.91, -10.911], [-1.525, -1.57, -10.871], [-6.151, -2.807, -10.885], [-7.593, -5.735, -10.011], [-4.564, -5.837, -9.917], [-3.018, -5.754, -8.951], [-3.079, -2.925, -8.957], [-6.106, -5.771, -8.938], [-6.057, -2.903, -8.933], [-1.532, -2.899, -7.922], [-4.564, -2.888, -7.863], [-6.076, -0.08, -7.028], [-3.048, -0.079, -7.023], [-1.526, -1.295, -7.01], [-4.562, -1.295, -6.947], [-7.601, -4.46, -6.88], [-4.559, -4.474, -6.872], [-3.043, -5.653, -5.043], [-6.078, -5.652, -5.041], [-3.038, -3.038, -4.931], [-6.076, -3.038, -4.931], [-7.596, -4.247, -4.864], [-4.557, -4.247, -4.864], [-6.076, -1.428, -4.054], [-3.038, -1.428, -4.054], [-4.557, -1.385, -3.02], [-1.519, -1.385, -3.02], [-7.596, -4.382, -2.931], [-4.557, -4.382, -2.931], [-6.076, -4.339, -1.897], [-3.038, -4.339, -1.897], [-4.557, -1.52, -1.087], [-1.519, -1.52, -1.087], [-3.038, -2.729, -1.02], [-6.076, -2.729, -1.02], [-3.038, -0.118, -0.913], [-6.076, -0.118, -0.913], [-4.557, -1.303, 0.913], [-1.519, -1.303, 0.913], [-7.596, -4.5, 1.02], [-4.557, -4.5, 1.02], [-6.076, -5.709, 1.087], [-3.038, -5.709, 1.087], [-4.557, -2.89, 1.897], [-1.519, -2.89, 1.897], [-3.038, -2.847, 2.931], [-6.076, -2.847, 2.931], [-3.038, -0.036, 3.02], [-6.076, -0.036, 3.02], [-4.557, -5.802, 4.054], [-7.596, -5.802, 4.054], [-3.038, -2.982, 4.864], [-6.076, -2.982, 4.864], [-7.596, -4.192, 4.931], [-4.557, -4.192, 4.931], [-1.52, -1.581, 5.048], [-4.557, -1.58, 5.048], [-3.04, -2.76, 6.889], [-6.076, -2.765, 6.889], [-6.078, -0.147, 6.965], [-3.037, -0.147, 6.987], [-1.518, -1.356, 7.036], [-4.56, -1.353, 7.037], [-3.043, -4.355, 7.854], [-6.072, -4.35, 7.875], [-7.605, -4.353, 8.909], [-4.548, -4.35, 8.926], [-1.509, -1.446, 8.985], [-4.572, -1.445, 8.988], [-3.039, -1.472, 9.982], [-6.081, -1.433, 10.036], [-7.599, -4.258, 10.827], [-4.557, -4.234, 10.86], [-6.084, -3.04, 10.929], [-3.033, -3.041, 10.957], [-6.085, -5.685, 10.97], [-3.037, -5.685, 11.09], [-3.041, -0.06, 12.799], [-7.534, -4.503, 12.831], [-4.64, -4.493, 12.867], [-1.571, -1.214, 12.944], [-6.075, -0.1, 13.012], [-4.496, -1.223, 13.033], [-1.676, -2.872, 13.657], [-4.445, -2.884, 13.827], [-6.249, -2.67, 15.645], [-9.066, -5.742, 15.677], [-2.754, -3.054, 16.037], [-2.145, -0.709, 16.71], [-4.474, -1.611, 17.179], [-4.955, -4.175, 17.347], [-7.282, -4.869, 17.243], [-6.909, -2.467, 18.035], [-0.092, -0.108, 18.434], [-3.028, -3.403, 18.677], [-2.913, -0.699, 19.032], [-5.008, -2.4, 19.582], [-7.164, -4.158, 19.943], [-0.945, -1.404, 20.464], [-3.724, -4.793, 20.924], [-3.138, -2.44, 21.151], [-2.882, 0.069, 21.42], [-5.645, -3.271, 21.841], [-5.002, -0.93, 22.141], [-7.856, -4.27, 22.476], [-1.596, -1.557, 22.881], [-3.725, -3.178, 23.545], [-5.874, -4.982, 23.854], [-5.807, -2.301, 24.262]]}}, {"contact_face": "(20-1)", "contact_strains_percent": [6.8, 1.8], "area_angstrom2": 52.9, "formula": "Al32Cu26Ga54O85", "electron_barrier_eV": -0.03, "hole_barrier_eV": 4.22, "interface_energy_J_per_m2": -1.89, "k_mesh": [4, 4, 1], "largest_force_eV_per_angstrom": 0.075, "relaxation_settled": true, "thickest_mixed_layer_angstrom": 4.5, "contact_atoms": 58, "contact_atoms_over_3.6_angstrom_from_the_semiconductors": 23, "structure_from_the_learned_potential": {"lattice_angstrom": [[3.038, 5.808, 0.0], [-6.077, 5.808, 0.0], [1.62, -4.323, 43.557]], "species": ["Al", "Al", "Al", "Al", "Al", "Al", "Cu", "Cu", "Cu", "Cu", "Ga", "Ga", "Cu", "Cu", "Ga", "Al", "O", "Al", "O", "Al", "Al", "O", "O", "O", "O", "Al", "O", "O", "O", "O", "Ga", "O", "O", "Ga", "Ga", "Ga", "Ga", "Ga", "O", "O", "O", "O", "O", "O", "Ga", "Ga", "Ga", "Ga", "Ga", "Ga", "O", "O", "O", "O", "O", "O", "O", "O", "O", "O", "O", "O", "Ga", "Ga", "Ga", "Ga", "Ga", "Ga", "O", "O", "O", "O", "O", "O", "Ga", "Ga", "Ga", "Ga", "Ga", "Ga", "O", "O", "O", "O", "O", "O", "O", "O", "O", "O", "O", "O", "Ga", "Ga", "Ga", "Ga", "Ga", "Ga", "O", "O", "O", "O", "O", "O", "Ga", "Ga", "Ga", "Ga", "Ga", "Ga", "O", "O", "O", "O", "O", "O", "O", "O", "O", "O", "O", "O", "Ga", "Ga", "Ga", "Ga", "Ga", "Ga", "O", "O", "O", "O", "O", "O", "Ga", "Ga", "Ga", "Ga", "Ga", "Ga", "O", "O", "O", "O", "O", "O", "Al", "O", "O", "Al", "O", "O", "Ga", "Ga", "O", "O", "Al", "O", "Al", "Al", "Al", "Ga", "Al", "Cu", "Cu", "Cu", "Cu", "Al", "Cu", "Al", "Al", "Al", "Cu", "Cu", "Cu", "Cu", "Cu", "Al", "Al", "Al", "Al", "Al", "Al", "Cu", "Cu", "Cu", "Cu", "Al", "Al", "Cu", "Cu", "Al", "Al", "Cu", "Cu", "Cu", "Cu"], "cartesian_positions_angstrom": [[-0.159, 8.779, -17.959], [-0.043, 0.066, -17.784], [0.045, 5.951, -17.752], [-3.064, 8.807, -17.642], [-0.104, 2.919, -17.451], [-3.214, 5.837, -17.407], [-1.463, 7.506, -16.179], [1.641, 4.559, -16.143], [1.386, 7.205, -16.12], [-1.738, 10.12, -15.999], [-2.448, 3.574, -15.51], [-0.478, 5.518, -15.195], [0.026, 2.997, -14.987], [-3.142, 5.909, -14.933], [-3.522, 8.305, -14.874], [-5.758, 6.291, -14.841], [2.468, 5.964, -13.275], [-4.296, 4.127, -13.016], [-2.995, 9.164, -13.023], [1.124, 7.176, -12.956], [1.467, 4.407, -12.968], [-3.013, 5.41, -12.967], [-0.012, 5.731, -13.001], [-0.113, 3.227, -12.807], [-2.907, 2.887, -12.8], [-1.46, 4.552, -12.739], [-1.514, 10.036, -11.116], [-1.551, 1.541, -11.093], [1.552, 4.272, -11.091], [-4.553, 7.439, -11.025], [-3.033, 8.61, -10.909], [-1.529, 4.261, -10.924], [-1.518, 7.431, -10.934], [0.035, 2.828, -10.86], [-0.039, 8.668, -10.743], [-4.547, 5.835, -10.105], [1.536, 5.783, -9.992], [-1.533, 5.873, -9.941], [0.032, 0.045, -9.047], [-3.085, 5.828, -9.009], [0.025, 5.864, -9.001], [-3.038, 8.746, -8.969], [-0.009, 2.897, -8.963], [-3.032, 2.907, -8.886], [1.525, 2.913, -7.892], [-1.547, 8.739, -7.851], [-1.499, 2.93, -7.838], [-3.032, 11.553, -7.043], [-3.052, 5.746, -7.033], [0.01, 5.748, -7.027], [1.524, 4.537, -7.053], [-1.513, 4.554, -7.03], [-4.566, 4.535, -6.995], [-1.528, 7.143, -6.922], [-4.561, 7.151, -6.918], [1.534, 7.144, -6.913], [-3.037, 5.96, -5.075], [-0.002, 0.151, -5.076], [0.002, 5.96, -5.077], [-3.038, 8.578, -4.931], [0.0, 2.77, -4.931], [0.0, 8.578, -4.931], [-1.519, 7.369, -4.864], [-4.557, 7.369, -4.864], [-1.519, 1.561, -4.864], [-3.038, 4.38, -4.054], [-3.038, 10.188, -4.054], [0.0, 4.38, -4.054], [-1.519, 4.423, -3.02], [-4.557, 4.423, -3.02], [1.519, 4.423, -3.02], [-1.519, 7.234, -2.931], [-4.557, 7.234, -2.931], [1.519, 7.234, -2.931], [0.0, 7.276, -1.897], [-3.038, 7.276, -1.897], [0.0, 1.469, -1.897], [-1.519, 4.288, -1.087], [-1.519, 10.096, -1.087], [1.519, 4.288, -1.087], [0.0, 3.079, -1.02], [-3.038, 3.079, -1.02], [-3.038, 8.886, -1.02], [0.0, 5.69, -0.913], [-3.038, 5.69, -0.913], [-3.038, 11.498, -0.913], [-1.519, 4.504, 0.913], [-4.557, 4.504, 0.913], [1.519, 4.504, 0.913], [-1.519, 7.116, 1.02], [-4.557, 7.116, 1.02], [1.519, 7.116, 1.02], [0.0, 5.907, 1.087], [-3.038, 5.907, 1.087], [0.0, 0.099, 1.087], [-1.519, 2.918, 1.897], [-1.519, 8.726, 1.897], [1.519, 2.918, 1.897], [0.0, 2.961, 2.931], [-3.038, 2.961, 2.931], [-3.038, 8.769, 2.931], [0.0, 5.772, 3.02], [-3.038, 5.772, 3.02], [-3.038, 11.58, 3.02], [1.519, 5.814, 4.054], [-1.519, 5.814, 4.054], [-4.557, 5.814, 4.054], [0.0, 2.826, 4.864], [0.0, 8.634, 4.864], [-3.038, 8.634, 4.864], [-4.557, 7.424, 4.931], [-1.519, 1.616, 4.931], [-1.519, 7.424, 4.931], [1.524, 4.238, 5.081], [-1.515, 4.24, 5.083], [-1.526, 10.047, 5.085], [-3.03, 3.054, 6.911], [-0.002, 3.036, 6.918], [-3.045, 8.858, 6.936], [-3.04, 5.663, 7.039], [0.002, 5.654, 7.054], [-3.04, 11.46, 7.091], [1.511, 4.445, 7.027], [-4.55, 4.454, 7.033], [-1.521, 4.45, 7.038], [0.021, 7.283, 7.868], [-3.048, 7.272, 7.885], [0.001, 1.477, 7.908], [-1.507, 7.318, 8.919], [-1.513, 1.504, 8.991], [1.474, 4.278, 8.993], [-4.565, 7.268, 9.017], [-4.515, 4.363, 9.018], [-1.528, 4.298, 9.02], [-3.045, 10.116, 9.908], [-0.02, 4.45, 10.017], [-3.023, 4.354, 10.048], [-1.495, 7.304, 10.82], [-4.495, 7.49, 10.897], [1.452, 7.202, 10.906], [-2.98, 8.606, 10.976], [-0.032, 6.001, 10.994], [2.886, 5.83, 11.022], [-2.89, 5.937, 11.042], [-0.002, 8.592, 11.117], [-0.005, 2.87, 11.132], [-5.692, 5.474, 12.684], [-4.299, 4.454, 12.832], [-4.592, 6.925, 12.743], [-2.982, 5.861, 12.883], [-1.544, 1.756, 13.004], [-1.617, 7.264, 13.077], [-0.205, 3.196, 13.09], [-0.198, 8.715, 13.161], [-1.799, 4.404, 13.274], [2.061, 5.144, 13.718], [1.677, 6.714, 14.656], [-3.042, 6.008, 14.75], [-1.727, 7.316, 14.93], [1.305, 3.996, 14.938], [-1.755, 4.586, 15.152], [-1.582, 9.812, 15.487], [-4.603, 6.888, 15.452], [0.277, 8.367, 15.988], [0.015, 5.852, 16.332], [-3.331, 8.626, 16.498], [-3.21, 11.238, 16.624], [-1.145, 1.724, 17.669], [-1.602, 4.245, 17.654], [-2.007, 6.814, 17.786], [0.944, 3.887, 17.825], [-4.084, 4.788, 17.939], [-4.686, 7.182, 17.915], [-0.178, 8.48, 18.97], [2.855, 5.625, 19.144], [0.025, 5.88, 19.023], [-2.987, 8.81, 19.035], [-4.525, 7.256, 20.344], [-1.559, 4.34, 20.222], [1.465, 7.252, 20.482], [-1.57, 10.088, 20.558], [-1.556, 7.212, 20.671], [1.414, 4.32, 20.669], [-0.12, 2.8, 21.908], [-3.119, 5.698, 21.909], [-5.973, 5.968, 21.921], [-2.894, 3.07, 21.952], [-4.105, 7.702, 23.107], [-1.061, 4.803, 23.147], [1.512, 4.385, 23.158], [-1.511, 7.294, 23.216], [1.074, 6.874, 23.272], [-1.966, 9.796, 23.29], [-0.167, 2.775, 24.502], [-3.141, 5.708, 24.504], [-5.986, 5.982, 24.552], [-2.947, 3.061, 24.555]]}, "structure_relaxed_in_r2scan": {"lattice_angstrom": [[3.038, 5.808, 0.0], [-6.077, 5.808, 0.0], [1.575, -4.318, 43.619]], "species": ["Al", "Al", "Al", "Al", "Al", "Al", "Cu", "Cu", "Cu", "Cu", "Ga", "Ga", "Cu", "Cu", "Ga", "Al", "O", "Al", "O", "Al", "Al", "O", "O", "O", "O", "Al", "O", "O", "O", "O", "Ga", "O", "O", "Ga", "Ga", "Ga", "Ga", "Ga", "O", "O", "O", "O", "O", "O", "Ga", "Ga", "Ga", "Ga", "Ga", "Ga", "O", "O", "O", "O", "O", "O", "O", "O", "O", "O", "O", "O", "Ga", "Ga", "Ga", "Ga", "Ga", "Ga", "O", "O", "O", "O", "O", "O", "Ga", "Ga", "Ga", "Ga", "Ga", "Ga", "O", "O", "O", "O", "O", "O", "O", "O", "O", "O", "O", "O", "Ga", "Ga", "Ga", "Ga", "Ga", "Ga", "O", "O", "O", "O", "O", "O", "Ga", "Ga", "Ga", "Ga", "Ga", "Ga", "O", "O", "O", "O", "O", "O", "O", "O", "O", "O", "O", "O", "Ga", "Ga", "Ga", "Ga", "Ga", "Ga", "O", "O", "O", "O", "O", "O", "Ga", "Ga", "Ga", "Ga", "Ga", "Ga", "O", "O", "O", "O", "O", "O", "Al", "O", "O", "Al", "O", "O", "Ga", "Ga", "O", "O", "Al", "O", "Al", "Al", "Al", "Ga", "Al", "Cu", "Cu", "Cu", "Cu", "Al", "Cu", "Al", "Al", "Al", "Cu", "Cu", "Cu", "Cu", "Cu", "Al", "Al", "Al", "Al", "Al", "Al", "Cu", "Cu", "Cu", "Cu", "Al", "Al", "Cu", "Cu", "Al", "Al", "Cu", "Cu", "Cu", "Cu"], "cartesian_positions_angstrom": [[-0.201, 8.697, -18.04], [-0.136, 0.014, -17.89], [-0.033, 5.868, -17.865], [-3.156, 8.776, -17.766], [-0.15, 2.912, -17.555], [-3.275, 5.748, -17.502], [-1.58, 7.424, -16.288], [1.544, 4.515, -16.202], [1.325, 7.15, -16.281], [-1.854, 10.07, -16.086], [-2.659, 3.38, -15.49], [-0.717, 5.307, -15.462], [-0.14, 2.946, -15.083], [-3.234, 5.811, -15.007], [-3.763, 8.18, -15.174], [-5.888, 6.239, -14.919], [2.42, 5.992, -13.295], [-4.293, 4.115, -12.971], [-2.977, 9.228, -12.866], [1.069, 7.137, -12.891], [1.473, 4.415, -12.907], [-3.002, 5.368, -12.993], [0.009, 5.719, -12.783], [-0.073, 3.242, -12.755], [-2.926, 2.85, -12.738], [-1.41, 4.591, -12.744], [-1.448, 10.066, -11.026], [-1.523, 1.557, -11.029], [1.557, 4.277, -10.996], [-4.537, 7.451, -10.943], [-3.019, 8.641, -10.952], [-1.539, 4.265, -10.892], [-1.509, 7.467, -10.84], [0.048, 2.84, -10.861], [-0.017, 8.701, -10.724], [-4.523, 5.851, -10.057], [1.543, 5.805, -9.966], [-1.518, 5.877, -9.946], [0.041, 0.056, -8.99], [-3.052, 5.837, -8.95], [0.027, 5.863, -8.953], [-3.029, 8.758, -8.932], [-0.005, 2.91, -8.921], [-3.015, 2.912, -8.838], [1.536, 2.922, -7.893], [-1.54, 8.741, -7.854], [-1.487, 2.938, -7.82], [-3.023, 11.546, -7.039], [-3.04, 5.741, -7.024], [0.015, 5.745, -7.02], [1.53, 4.53, -6.99], [-1.503, 4.544, -6.949], [-4.555, 4.528, -6.946], [-1.52, 7.15, -6.874], [-4.555, 7.157, -6.878], [1.538, 7.147, -6.868], [-3.036, 5.968, -5.037], [0.003, 0.158, -5.04], [0.008, 5.969, -5.038], [-3.038, 8.578, -4.931], [0.0, 2.77, -4.931], [0.0, 8.578, -4.931], [-1.519, 7.369, -4.864], [-4.557, 7.369, -4.864], [-1.519, 1.561, -4.864], [-3.038, 4.38, -4.054], [-3.038, 10.188, -4.054], [0.0, 4.38, -4.054], [-1.519, 4.423, -3.02], [-4.557, 4.423, -3.02], [1.519, 4.423, -3.02], [-1.519, 7.234, -2.931], [-4.557, 7.234, -2.931], [1.519, 7.234, -2.931], [0.0, 7.276, -1.897], [-3.038, 7.276, -1.897], [0.0, 1.469, -1.897], [-1.519, 4.288, -1.087], [-1.519, 10.096, -1.087], [1.519, 4.288, -1.087], [0.0, 3.079, -1.02], [-3.038, 3.079, -1.02], [-3.038, 8.886, -1.02], [0.0, 5.69, -0.913], [-3.038, 5.69, -0.913], [-3.038, 11.498, -0.913], [-1.519, 4.504, 0.913], [-4.557, 4.504, 0.913], [1.519, 4.504, 0.913], [-1.519, 7.116, 1.02], [-4.557, 7.116, 1.02], [1.519, 7.116, 1.02], [0.0, 5.907, 1.087], [-3.038, 5.907, 1.087], [0.0, 0.099, 1.087], [-1.519, 2.918, 1.897], [-1.519, 8.726, 1.897], [1.519, 2.918, 1.897], [0.0, 2.961, 2.931], [-3.038, 2.961, 2.931], [-3.038, 8.769, 2.931], [0.0, 5.772, 3.02], [-3.038, 5.772, 3.02], [-3.038, 11.58, 3.02], [1.519, 5.814, 4.054], [-1.519, 5.814, 4.054], [-4.557, 5.814, 4.054], [0.0, 2.826, 4.864], [0.0, 8.634, 4.864], [-3.038, 8.634, 4.864], [-4.557, 7.424, 4.931], [-1.519, 1.616, 4.931], [-1.519, 7.424, 4.931], [1.525, 4.23, 5.04], [-1.515, 4.231, 5.042], [-1.521, 10.038, 5.045], [-3.027, 3.047, 6.871], [-0.0, 3.038, 6.867], [-3.038, 8.853, 6.888], [-3.032, 5.678, 6.966], [0.002, 5.674, 6.975], [-3.032, 11.471, 7.0], [1.514, 4.459, 7.008], [-4.54, 4.459, 7.022], [-1.517, 4.46, 7.031], [0.021, 7.276, 7.881], [-3.024, 7.267, 7.886], [-0.001, 1.47, 7.879], [-1.499, 7.314, 8.91], [-1.5, 1.485, 8.949], [1.475, 4.302, 8.924], [-4.562, 7.266, 8.947], [-4.51, 4.368, 8.959], [-1.524, 4.304, 8.96], [-3.046, 10.122, 9.86], [-0.017, 4.447, 9.983], [-3.02, 4.319, 10.025], [-1.484, 7.317, 10.898], [-4.494, 7.48, 10.844], [1.46, 7.212, 10.924], [-2.997, 8.604, 10.871], [-0.013, 5.993, 10.938], [2.898, 5.818, 10.956], [-2.882, 5.917, 10.95], [0.025, 8.573, 11.041], [0.011, 2.871, 11.036], [-5.637, 5.44, 12.618], [-4.256, 4.413, 12.718], [-4.58, 6.896, 12.63], [-2.995, 5.818, 12.814], [-1.469, 1.762, 12.913], [-1.745, 7.243, 12.917], [-0.154, 3.228, 13.056], [-0.136, 8.768, 13.336], [-1.762, 4.439, 13.255], [2.127, 5.137, 13.636], [1.744, 6.7, 14.571], [-3.095, 6.02, 14.694], [-1.924, 7.514, 14.743], [1.412, 3.973, 14.831], [-1.801, 4.688, 15.137], [-1.321, 10.019, 17.105], [-4.613, 6.855, 15.488], [0.15, 8.351, 15.776], [0.11, 5.78, 16.257], [-3.284, 8.672, 16.411], [-3.339, 11.281, 16.607], [-1.356, 1.721, 17.651], [-1.692, 4.272, 17.572], [-1.533, 7.207, 17.488], [0.906, 3.885, 17.758], [-3.24, 5.709, 18.981], [-4.88, 7.218, 17.879], [-0.192, 8.716, 19.108], [2.753, 5.67, 19.124], [-0.056, 5.82, 18.982], [-3.105, 8.663, 18.972], [-4.784, 7.337, 20.367], [-1.419, 4.221, 20.308], [1.336, 7.228, 20.467], [-1.842, 10.019, 20.565], [-1.564, 7.193, 20.62], [1.353, 4.296, 20.603], [-0.216, 2.767, 21.943], [-3.228, 5.682, 21.769], [-6.127, 5.923, 21.912], [-3.035, 3.054, 21.907], [-4.194, 7.661, 23.096], [-1.203, 4.761, 23.149], [1.4, 4.351, 23.125], [-1.616, 7.262, 23.166], [0.94, 6.856, 23.266], [-2.065, 9.775, 23.315], [-0.267, 2.753, 24.48], [-3.257, 5.678, 24.39], [-6.134, 5.942, 24.482], [-3.064, 3.01, 24.51]]}}, {"contact_face": "(001)", "contact_strains_percent": [6.8, 1.7], "area_angstrom2": 52.9, "formula": "Al33Cu28Ga55O84", "electron_barrier_eV": 0.03, "hole_barrier_eV": 4.16, "interface_energy_J_per_m2": -1.27, "rough_electron_barriers_at_the_semiconductors_upper_and_lower_faces_from_the_field_in_its_middle_eV": [-0.04, 0.09], "k_mesh": [4, 4, 1], "largest_force_eV_per_angstrom": 0.08, "relaxation_settled": true, "thickest_mixed_layer_angstrom": 2.9, "contact_atoms": 61, "contact_atoms_over_3.6_angstrom_from_the_semiconductors": 35, "structure_from_the_learned_potential": {"lattice_angstrom": [[3.038, 5.808, 0.0], [-6.077, 5.808, 0.0], [-1.324, -2.171, 46.058]], "species": ["Cu", "Cu", "Cu", "Cu", "Al", "Al", "Cu", "Cu", "Cu", "Cu", "Al", "Al", "Ga", "Ga", "O", "Ga", "Ga", "O", "O", "Al", "O", "O", "Al", "Al", "O", "O", "O", "O", "Ga", "O", "O", "O", "Ga", "Ga", "Ga", "Ga", "Ga", "O", "O", "O", "O", "O", "O", "Ga", "Ga", "Ga", "Ga", "Ga", "Ga", "O", "O", "O", "O", "O", "O", "O", "O", "O", "O", "O", "O", "Ga", "Ga", "Ga", "Ga", "Ga", "Ga", "O", "O", "O", "O", "O", "O", "Ga", "Ga", "Ga", "Ga", "Ga", "Ga", "O", "O", "O", "O", "O", "O", "O", "O", "O", "O", "O", "O", "Ga", "Ga", "Ga", "Ga", "Ga", "Ga", "O", "O", "O", "O", "O", "O", "Ga", "Ga", "Ga", "Ga", "Ga", "Ga", "O", "O", "O", "O", "O", "O", "O", "O", "O", "O", "O", "O", "Ga", "Ga", "Ga", "Ga", "Ga", "Ga", "O", "O", "O", "O", "O", "O", "Ga", "Ga", "Ga", "Ga", "O", "O", "Ga", "Ga", "O", "O", "O", "O", "O", "O", "Al", "Al", "O", "Al", "O", "O", "Al", "Ga", "O", "Ga", "Ga", "Al", "Al", "Cu", "Cu", "Cu", "Cu", "Al", "Al", "Cu", "Cu", "Cu", "Cu", "Al", "Al", "Al", "Al", "Cu", "Cu", "Al", "Al", "Al", "Al", "Cu", "Cu", "Cu", "Cu", "Al", "Al", "Cu", "Cu", "Cu", "Cu", "Al", "Al", "Al", "Al", "Cu", "Cu", "Al", "Al", "Al", "Al"], "cartesian_positions_angstrom": [[-4.853, 7.793, -18.793], [-1.804, 4.898, -18.749], [-2.942, 9.601, -17.973], [0.131, 6.756, -17.706], [-3.362, 3.458, -17.547], [-0.303, 0.562, -17.411], [-3.654, 6.035, -17.35], [-0.674, 3.121, -17.306], [1.097, 4.745, -16.534], [-1.895, 7.778, -16.266], [-4.576, 8.158, -16.256], [-1.372, 5.346, -16.118], [-2.53, 10.183, -15.702], [-3.266, 3.296, -14.885], [-1.968, 4.742, -14.547], [-5.043, 6.14, -14.084], [-3.065, 7.601, -14.114], [-2.563, 2.745, -13.224], [2.429, 5.93, -13.191], [-1.26, 4.267, -12.97], [0.029, 5.574, -12.903], [-3.226, 8.978, -12.872], [1.488, 4.343, -12.781], [1.071, 6.977, -12.758], [0.08, 3.092, -12.746], [-1.784, 4.37, -11.21], [-1.44, 7.464, -11.062], [-1.581, 1.583, -11.018], [-2.963, 8.676, -10.93], [1.552, 4.273, -10.938], [-4.46, 7.362, -10.946], [-1.545, 10.04, -10.941], [0.128, 2.686, -10.866], [-3.138, 3.032, -10.741], [-1.54, 5.892, -10.099], [-4.538, 5.791, -9.988], [1.504, 5.802, -9.899], [-0.065, 5.835, -9.017], [-2.997, 5.818, -8.997], [-0.027, 2.929, -8.993], [0.01, 0.124, -8.981], [-3.021, 8.699, -8.951], [-3.019, 2.891, -8.877], [1.525, 2.908, -7.917], [-1.536, 8.729, -7.85], [-1.496, 2.934, -7.835], [-3.03, 5.744, -7.04], [-0.012, 5.744, -7.031], [-3.036, 11.553, -7.026], [1.51, 4.539, -7.08], [-4.557, 4.544, -7.017], [-1.51, 4.526, -6.963], [-4.559, 7.158, -6.914], [1.521, 7.144, -6.907], [-1.518, 7.145, -6.892], [-3.045, 5.961, -5.07], [-0.003, 0.148, -5.073], [0.011, 5.959, -5.069], [-3.038, 8.578, -4.931], [0.0, 2.77, -4.931], [0.0, 8.578, -4.931], [-1.519, 7.369, -4.864], [-4.557, 7.369, -4.864], [-1.519, 1.561, -4.864], [-3.038, 4.38, -4.054], [-3.038, 10.188, -4.054], [0.0, 4.38, -4.054], [-1.519, 4.423, -3.02], [-4.557, 4.423, -3.02], [1.519, 4.423, -3.02], [-1.519, 7.234, -2.931], [-4.557, 7.234, -2.931], [1.519, 7.234, -2.931], [0.0, 7.276, -1.897], [-3.038, 7.276, -1.897], [0.0, 1.469, -1.897], [-1.519, 4.288, -1.087], [-1.519, 10.096, -1.087], [1.519, 4.288, -1.087], [0.0, 3.079, -1.02], [-3.038, 3.079, -1.02], [-3.038, 8.886, -1.02], [0.0, 5.69, -0.913], [-3.038, 5.69, -0.913], [-3.038, 11.498, -0.913], [-1.519, 4.504, 0.913], [-4.557, 4.504, 0.913], [1.519, 4.504, 0.913], [-1.519, 7.116, 1.02], [-4.557, 7.116, 1.02], [1.519, 7.116, 1.02], [0.0, 5.907, 1.087], [-3.038, 5.907, 1.087], [0.0, 0.099, 1.087], [-1.519, 2.918, 1.897], [-1.519, 8.726, 1.897], [1.519, 2.918, 1.897], [0.0, 2.961, 2.931], [-3.038, 2.961, 2.931], [-3.038, 8.769, 2.931], [0.0, 5.772, 3.02], [-3.038, 5.772, 3.02], [-3.038, 11.58, 3.02], [1.519, 5.814, 4.054], [-1.519, 5.814, 4.054], [-4.557, 5.814, 4.054], [0.0, 2.826, 4.864], [0.0, 8.634, 4.864], [-3.038, 8.634, 4.864], [-4.557, 7.424, 4.931], [-1.519, 1.616, 4.931], [-1.519, 7.424, 4.931], [1.52, 4.235, 5.072], [-1.51, 4.234, 5.068], [-1.528, 10.042, 5.073], [-3.024, 3.054, 6.894], [-3.055, 8.866, 6.906], [0.008, 3.025, 6.926], [-3.051, 5.648, 6.991], [0.01, 5.639, 6.998], [-3.04, 11.478, 7.054], [-4.569, 4.458, 7.031], [-1.516, 4.44, 7.032], [1.519, 4.444, 7.044], [-3.085, 7.264, 7.816], [0.065, 7.261, 7.812], [0.016, 1.471, 7.943], [-1.512, 7.335, 8.773], [1.518, 7.272, 8.977], [-1.538, 4.338, 8.996], [-4.527, 7.222, 9.018], [1.499, 4.288, 9.015], [-4.559, 4.397, 9.019], [-3.05, 10.12, 9.996], [-3.037, 4.413, 10.002], [-0.029, 4.381, 10.05], [-1.475, 7.276, 10.604], [-0.058, 6.036, 10.887], [-0.024, 2.739, 10.933], [-4.5, 7.571, 10.932], [1.52, 7.204, 10.933], [-2.905, 8.552, 10.98], [-0.105, 8.658, 11.062], [-2.851, 5.957, 11.073], [2.76, 5.666, 11.243], [-4.518, 6.932, 12.726], [1.268, 7.488, 12.804], [-5.655, 5.556, 12.88], [-2.928, 3.128, 12.9], [-4.318, 4.39, 12.946], [-3.117, 5.768, 12.92], [-1.783, 4.527, 13.038], [2.479, 5.658, 14.332], [1.161, 6.962, 14.482], [-0.638, 4.631, 14.487], [-0.147, 8.275, 14.548], [-2.912, 6.265, 15.517], [0.522, 2.758, 15.543], [2.561, 5.17, 16.078], [-0.805, 8.305, 16.165], [-0.044, 5.83, 16.463], [-3.202, 8.632, 16.537], [-1.306, 1.646, 17.122], [-4.4, 4.603, 17.264], [-1.713, 4.231, 17.318], [-4.724, 7.079, 17.574], [0.933, 3.863, 17.822], [-2.072, 6.748, 17.836], [-0.139, 8.586, 18.686], [2.794, 5.665, 18.717], [-2.786, 8.973, 19.033], [0.206, 6.041, 18.971], [-3.458, 5.29, 19.443], [-0.566, 2.452, 19.392], [-1.67, 7.106, 20.283], [1.342, 4.205, 20.278], [-5.876, 5.975, 21.074], [-2.845, 3.054, 21.088], [-3.592, 8.162, 21.597], [-0.567, 5.252, 21.61], [-3.167, 5.638, 21.824], [-0.136, 2.73, 21.792], [-1.299, 7.461, 22.72], [1.72, 4.552, 22.712], [-1.661, 9.995, 23.022], [1.37, 7.086, 22.996], [-5.066, 6.722, 23.286], [-2.034, 3.812, 23.31], [-3.212, 8.539, 24.181], [-0.165, 5.64, 24.217], [-2.76, 6.019, 24.423], [0.255, 3.114, 24.407], [-0.47, 8.194, 24.942], [2.534, 5.317, 24.91], [-1.633, 4.186, 25.778], [-4.678, 7.07, 25.709], [-2.826, 8.882, 26.561], [0.21, 5.927, 26.613], [-3.494, 5.256, 27.11], [-0.506, 2.351, 27.037]]}, "structure_relaxed_in_r2scan": {"lattice_angstrom": [[3.038, 5.808, 0.0], [-6.077, 5.808, 0.0], [-1.3, -2.15, 46.007]], "species": ["Cu", "Cu", "Cu", "Cu", "Al", "Al", "Cu", "Cu", "Cu", "Cu", "Al", "Al", "Ga", "Ga", "O", "Ga", "Ga", "O", "O", "Al", "O", "O", "Al", "Al", "O", "O", "O", "O", "Ga", "O", "O", "O", "Ga", "Ga", "Ga", "Ga", "Ga", "O", "O", "O", "O", "O", "O", "Ga", "Ga", "Ga", "Ga", "Ga", "Ga", "O", "O", "O", "O", "O", "O", "O", "O", "O", "O", "O", "O", "Ga", "Ga", "Ga", "Ga", "Ga", "Ga", "O", "O", "O", "O", "O", "O", "Ga", "Ga", "Ga", "Ga", "Ga", "Ga", "O", "O", "O", "O", "O", "O", "O", "O", "O", "O", "O", "O", "Ga", "Ga", "Ga", "Ga", "Ga", "Ga", "O", "O", "O", "O", "O", "O", "Ga", "Ga", "Ga", "Ga", "Ga", "Ga", "O", "O", "O", "O", "O", "O", "O", "O", "O", "O", "O", "O", "Ga", "Ga", "Ga", "Ga", "Ga", "Ga", "O", "O", "O", "O", "O", "O", "Ga", "Ga", "Ga", "Ga", "O", "O", "Ga", "Ga", "O", "O", "O", "O", "O", "O", "Al", "Al", "O", "Al", "O", "O", "Al", "Ga", "O", "Ga", "Ga", "Al", "Al", "Cu", "Cu", "Cu", "Cu", "Al", "Al", "Cu", "Cu", "Cu", "Cu", "Al", "Al", "Al", "Al", "Cu", "Cu", "Al", "Al", "Al", "Al", "Cu", "Cu", "Cu", "Cu", "Al", "Al", "Cu", "Cu", "Cu", "Cu", "Al", "Al", "Al", "Al", "Cu", "Cu", "Al", "Al", "Al", "Al"], "cartesian_positions_angstrom": [[-4.83, 7.797, -18.73], [-1.815, 4.88, -18.704], [-2.971, 9.605, -17.946], [0.136, 6.768, -17.687], [-3.4, 3.447, -17.52], [-0.315, 0.552, -17.397], [-3.626, 6.056, -17.289], [-0.653, 3.089, -17.295], [1.067, 4.736, -16.528], [-1.892, 7.756, -16.2], [-4.591, 8.141, -16.141], [-1.355, 5.322, -16.11], [-2.681, 10.126, -15.623], [-3.39, 3.354, -14.78], [-1.913, 4.599, -14.569], [-5.055, 6.191, -14.179], [-2.963, 7.466, -13.992], [-2.633, 2.784, -13.038], [2.454, 5.954, -13.143], [-1.25, 4.291, -12.954], [0.043, 5.584, -12.874], [-3.235, 8.962, -12.824], [1.512, 4.355, -12.806], [1.086, 6.989, -12.755], [0.076, 3.105, -12.727], [-1.729, 4.37, -11.15], [-1.456, 7.466, -10.991], [-1.564, 1.579, -10.983], [-2.967, 8.686, -10.941], [1.542, 4.279, -10.921], [-4.475, 7.388, -10.867], [-1.535, 10.038, -10.901], [0.125, 2.721, -10.871], [-3.124, 3.023, -10.824], [-1.536, 5.89, -10.069], [-4.537, 5.794, -9.984], [1.51, 5.812, -9.909], [-0.049, 5.839, -8.98], [-3.002, 5.829, -8.962], [-0.024, 2.933, -8.961], [0.008, 0.097, -8.949], [-3.023, 8.718, -8.919], [-3.014, 2.905, -8.895], [1.524, 2.914, -7.915], [-1.519, 8.735, -7.875], [-1.507, 2.938, -7.852], [-3.029, 5.742, -7.041], [-0.009, 5.741, -7.035], [-3.034, 11.542, -7.028], [1.509, 4.529, -7.016], [-4.55, 4.533, -6.974], [-1.511, 4.522, -6.934], [-4.561, 7.158, -6.881], [1.52, 7.15, -6.878], [-1.512, 7.152, -6.869], [-3.041, 5.968, -5.041], [-0.003, 0.155, -5.043], [0.008, 5.966, -5.039], [-3.038, 8.578, -4.931], [0.0, 2.77, -4.931], [0.0, 8.578, -4.931], [-1.519, 7.369, -4.864], [-4.557, 7.369, -4.864], [-1.519, 1.561, -4.864], [-3.038, 4.38, -4.054], [-3.038, 10.188, -4.054], [0.0, 4.38, -4.054], [-1.519, 4.423, -3.02], [-4.557, 4.423, -3.02], [1.519, 4.423, -3.02], [-1.519, 7.234, -2.931], [-4.557, 7.234, -2.931], [1.519, 7.234, -2.931], [0.0, 7.276, -1.897], [-3.038, 7.276, -1.897], [0.0, 1.469, -1.897], [-1.519, 4.288, -1.087], [-1.519, 10.096, -1.087], [1.519, 4.288, -1.087], [0.0, 3.079, -1.02], [-3.038, 3.079, -1.02], [-3.038, 8.886, -1.02], [0.0, 5.69, -0.913], [-3.038, 5.69, -0.913], [-3.038, 11.498, -0.913], [-1.519, 4.504, 0.913], [-4.557, 4.504, 0.913], [1.519, 4.504, 0.913], [-1.519, 7.116, 1.02], [-4.557, 7.116, 1.02], [1.519, 7.116, 1.02], [0.0, 5.907, 1.087], [-3.038, 5.907, 1.087], [0.0, 0.099, 1.087], [-1.519, 2.918, 1.897], [-1.519, 8.726, 1.897], [1.519, 2.918, 1.897], [0.0, 2.961, 2.931], [-3.038, 2.961, 2.931], [-3.038, 8.769, 2.931], [0.0, 5.772, 3.02], [-3.038, 5.772, 3.02], [-3.038, 11.58, 3.02], [1.519, 5.814, 4.054], [-1.519, 5.814, 4.054], [-4.557, 5.814, 4.054], [0.0, 2.826, 4.864], [0.0, 8.634, 4.864], [-3.038, 8.634, 4.864], [-4.557, 7.424, 4.931], [-1.519, 1.616, 4.931], [-1.519, 7.424, 4.931], [1.52, 4.228, 5.045], [-1.512, 4.226, 5.043], [-1.527, 10.036, 5.047], [-3.024, 3.051, 6.868], [-3.054, 8.864, 6.877], [0.004, 3.028, 6.897], [-3.048, 5.654, 6.949], [0.007, 5.645, 6.96], [-3.039, 11.482, 7.014], [-4.565, 4.459, 7.041], [-1.519, 4.443, 7.042], [1.519, 4.449, 7.046], [-3.083, 7.26, 7.817], [0.063, 7.256, 7.818], [0.017, 1.468, 7.942], [-1.513, 7.334, 8.758], [1.519, 7.273, 8.952], [-1.55, 4.346, 8.983], [-4.526, 7.227, 8.986], [1.499, 4.309, 8.985], [-4.555, 4.401, 9.003], [-3.053, 10.124, 9.992], [-3.043, 4.419, 10.034], [-0.031, 4.368, 10.045], [-1.48, 7.274, 10.606], [-0.055, 6.033, 10.834], [-0.01, 2.715, 10.874], [-4.489, 7.534, 10.952], [1.519, 7.199, 10.948], [-2.917, 8.549, 10.933], [-0.108, 8.645, 11.042], [-2.87, 5.981, 11.057], [2.769, 5.671, 11.227], [-4.525, 6.928, 12.719], [1.268, 7.491, 12.783], [-5.65, 5.546, 12.889], [-2.932, 3.133, 12.912], [-4.311, 4.393, 12.9], [-3.097, 5.781, 12.991], [-1.781, 4.516, 12.986], [2.467, 5.633, 14.312], [1.136, 6.934, 14.468], [-0.604, 4.65, 14.45], [-0.185, 8.24, 14.519], [-2.93, 6.25, 15.552], [0.457, 2.762, 15.56], [2.547, 5.174, 16.077], [-0.808, 8.255, 16.163], [-0.046, 5.807, 16.457], [-3.224, 8.613, 16.486], [-1.32, 1.615, 17.104], [-4.409, 4.585, 17.18], [-1.698, 4.204, 17.299], [-4.745, 7.057, 17.524], [0.941, 3.865, 17.818], [-2.058, 6.736, 17.833], [-0.148, 8.588, 18.675], [2.804, 5.646, 18.73], [-2.792, 8.954, 18.985], [0.237, 6.058, 18.967], [-3.526, 5.272, 19.416], [-0.587, 2.416, 19.388], [-1.68, 7.096, 20.255], [1.332, 4.185, 20.255], [-5.837, 5.996, 21.076], [-2.842, 3.087, 21.07], [-3.583, 8.167, 21.597], [-0.57, 5.254, 21.609], [-3.172, 5.64, 21.783], [-0.126, 2.738, 21.774], [-1.288, 7.465, 22.676], [1.74, 4.55, 22.676], [-1.637, 10.003, 23.033], [1.379, 7.099, 22.983], [-5.063, 6.741, 23.311], [-2.038, 3.822, 23.323], [-3.191, 8.553, 24.2], [-0.153, 5.653, 24.199], [-2.75, 6.021, 24.387], [0.272, 3.134, 24.386], [-0.482, 8.175, 24.924], [2.531, 5.3, 24.907], [-1.613, 4.203, 25.77], [-4.662, 7.073, 25.692], [-2.799, 8.901, 26.571], [0.224, 5.955, 26.574], [-3.459, 5.287, 27.112], [-0.505, 2.368, 27.008]]}}], "notes_on_the_results": {"notes": ["in cells 1, 2, 3 and 4 one or more of the contact's atoms have at least four O neighbours, as in their oxide, which the mixed layer's thickness can miss; the barrier is that of this reacted interface", "in cells 1 and 2 the two interfaces together hold much more O than the semiconductor's formula gives, as the search could add and remove atoms; a real contact with less O to draw on could have another barrier", "at electron barriers under 0.31 eV the Fermi level is inside r²SCAN's own conduction band, whose electrons may hold the barrier up", "in all of its cells the two crystals have mixed, so the interface isn't abrupt: the barrier there is that of the mixed layer found, and not of the contact's own crystal and face, and the interface energy includes the heat of that reaction, as far as this thin cell and short search let it go", "the search could add or remove atoms at the chemical potentials given, as if from a reservoir, and the interface energy includes what that gained; had the two crystals been their only source, with pure elements left over, the same cells would give −0.75 J/m², or less if those elements reacted in turn", "the valence edge is the highest level on the k-mesh, without spin–orbit coupling, so the gap and the hole barrier may be a little over this method's converged values"]}, "run_times": ["structure search with the learned potential PET-MAD, 8 runs (120 to 234 atoms): 478 to 1,764 s each on 16 vCPUs (AMD EPYC, Intel Xeon).", "r²SCAN relaxation, 4 runs (126 to 200 atoms): 225 to 608 s each on 16 vCPUs (AMD EPYC).", "r²SCAN single point (190 atoms): 1,802 s on 16 vCPUs (Intel Xeon).", "r²SCAN single point, 3 runs (126 to 200 atoms): 244 to 311 s each on 16 vCPUs (AMD EPYC, Intel Xeon)."]}